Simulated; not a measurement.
{"formula": "V2Te3", "space_group": "C2/m", "property": "relaxed structure and formation energy", "method": {"name": "r²SCAN+rVV10", "program": "dft", "known_error": "On layered crystals in our tests, it missed measured formation enthalpies by 0.08 eV per atom and volumes by 1.9% on average. Its competing phases and elements may have used any of our builds. Put on one zero, their energies agreed within 0.13 meV per atom in nine of ten, but about one magnetic run in fifty ended in another state."}, "notes": ["A learned potential took the relaxation's first steps, and DFT finished it. No distortion of lower symmetry was looked for, except any that an order of spins or orbitals brings, so the crystal may be unstable against one.", "The values with spin–orbit coupling rest on a further run, with no atom moved and the spins started along c. All the others leave it out.", "The hull is built from a list of measured and predicted phases of these elements, in the same method. Most of those were relaxed by a learned potential and then loosely by DFT, which in a few left the potential's cell as it was.", "In our tests the cohesive energies of 22 transition metals missed by 0.4 eV per atom on average, and a compound carries its elements' errors in proportion.", "A label such as V1 counts that element's sites, in the structure's order.", "The formation energy is relative to bcc V and trigonal Te.", "Without a U, the gap in r²SCAN+rVV10 of a compound with moments on an open d shell can be several times too narrow.", "r²SCAN+rVV10 can choose the wrong magnetic order, or give one to a crystal that really has none."], "values": {"formation_energy_eV_per_atom": -0.435, "energy_above_hull_meV_per_atom": 145, "cohesive_energy_eV_per_atom": 3.91, "band_gap_eV": 0.32, "gap_is_direct": false, "least_direct_gap_eV": 0.53, "density_g_per_cm3": 6.24, "volume_Å3_per_atom": 25.82, "magnetic_order": "antiferromagnetic", "kind_of_order_is_decided_in_this_method": true, "net_moment_μB_per_formula_unit": 0.0, "formation_energy_with_spin_orbit_eV_per_atom": -0.429, "band_gap_with_spin_orbit_eV": 0.28, "dimensions_of_bonding": 2, "is_polar": false, "nearest_neighbours_Å": {"V–Te": 2.69, "V–V": 2.69}, "neighbours": {"V1": "3 V (1 at 2.69 and 2 at 3.27 Å) and 6 Te (1 at 2.71, 1 at 2.76 and 4 at 2.78 Å) [VTe₆ trigonal prism]", "V2": "5 Te (2 at 2.69, 2 at 2.70 and 1 at 2.73 Å) and 4 V (2 at 2.88 and 2 at 3.27 Å)", "Te1": "4 V (2 at 2.70, 1 at 2.73 and 1 at 2.76 Å)", "Te2": "3 V (2 at 2.69 and 1 at 2.71 Å)", "Te3": "4 V at 2.78 Å"}, "lowest_mixture_of_other_formulas": [{"formula": "V3Te4", "space_group": "C2/m", "share_of_atoms": 0.7, "formation_energy_eV_per_atom": -0.595, "structure_is_from": "the Materials Project"}, {"formula": "VTe2", "space_group": "Pa-3", "share_of_atoms": 0.3, "formation_energy_eV_per_atom": -0.547, "structure_is_by_analogy": true}], "energy_above_that_mixture_meV_per_atom": 145}, "structure": {"cell": {"a": 14.426, "b": 3.519, "c": 12.244, "beta": 123.84}, "sites": [["V", "4i", 0.0769, 0, 0.1306], ["V", "4i", 0.2657, 0, 0.602], ["Te", "4i", 0.0756, 0, 0.3548], ["Te", "4i", 0.3029, 0, 0.2911], ["Te", "4i", 0.3973, 0, 0.0261]], "relaxed_in": "r²SCAN+rVV10", "before_relaxation": {"source": "a calculated one from the Open Quantum Materials Database", "space_group": "C2/m", "cell": {"a": 14.908, "b": 3.341, "c": 12.23, "beta": 126.12}, "sites": [["V", "4i", 0.0823, 0, 0.1421], ["V", "4i", 0.2705, 0, 0.6086], ["Te", "4i", 0.0762, 0, 0.3576], ["Te", "4i", 0.3053, 0, 0.2932], ["Te", "4i", 0.4007, 0, 0.0242]]}}, "notes_on_the_results": {"notes": ["Through its 6 Te, V1 shares a face with 1 V, edges with 6 V, and a corner with 1 V (V–Te–V 123°). Through its 5 Te, V2 shares edges with 6 V, and a corner with 1 V (V–Te–V 123°).", "The strongest bonds, judged by their lengths, form layers, and the shortest contact between those is Te–Te at 3.97 Å.", "Another structure of this formula, one built by analogy in space group P-1, lies 140 meV per atom below the crystal. That structure has a formation energy of −0.575 eV per atom and 24.8 Å³ per atom, and is listed with 20 atoms in its primitive cell. On its own mesh of k-points, that structure's gap is zero in r²SCAN+rVV10 (a full calculation may find another magnetic order, and a gap that differs by about 1 eV).", "The band gap is indirect, from the zone-boundary point k = (0, 0, 0.5) to a point near k = (0, 0.53, 0). The least direct gap lies at a point near k = (0, 0.15, 0). Here k is in the reciprocal axes of the conventional cell."]}, "run_times": {"relaxation_and_ground_state": ["The learned potential PET-OMat, first guess at the structure, which DFT may not use (10 atoms): 21 s on 4 vCPUs (Intel Xeon).", "r²SCAN+rVV10 single point (10 atoms, 48 k-points, spin-polarised): 23 s on 4 vCPUs (AMD EPYC).", "r²SCAN+rVV10 single point, 43 runs (light settings): from 7 s (10 atoms, 225 k-points) to 39 s (20 atoms, 120 k-points, spin-polarised) on 16 vCPUs, summing to 14 min.", "r²SCAN+rVV10 relaxation, 16 runs (spin-polarised): from 25 s (10 atoms, 288 k-points, 2 steps) to 2.1 min (20 atoms, 90 k-points, 10 steps) on 16 vCPUs, summing to 18 min.", "r²SCAN+rVV10 single point with band energies, 3 runs (10 atoms, spin-polarised): from 7 s (48 k-points, bands at 13 k-points) to 40 s (288 k-points, bands at 58 k-points) on 16 vCPUs (AMD EPYC), summing to 87 s.", "r²SCAN+rVV10+SOC single point with band energies (10 atoms, 48 k-points, bands at 13 k-points): 2.3 min on 16 vCPUs (AMD EPYC).", "Together these used 9.6 vCPU-hours."]}}